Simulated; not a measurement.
{"formula": "NaTl2NpCl6", "space_group": "C2/m", "property": "relaxed structure and formation energy", "method": {"name": "r²SCAN+U (U = 1 eV on Np)", "program": "dft", "known_error": "On 18 oxides and halides of Np and Pu in our tests, each left out of the fit of its elements' energies, it missed measured formation enthalpies by 0.04 eV per atom on average, but, partly against estimated enthalpies, it put some halides 0.05 to 0.27 too low."}, "notes": ["A learned potential took the relaxation's first steps, and DFT finished it. No distortion of lower symmetry was looked for, except any that an order of spins or orbitals brings, so the crystal may be unstable against one.", "The values with spin–orbit coupling rest on a further run, with no atom moved and the spins started along c. All the others leave it out.", "The hull is built from a list of measured and predicted phases of these elements, in the same method. Most of those were relaxed by a learned potential and then loosely by DFT, which in a few left the potential's cell as it was.", "The energies of the metals with a U, and of O₂, F₂ and Cl₂, each have a shift that is fitted to measured formation enthalpies.", "In our tests on halides, partly against estimated enthalpies, the method favoured trivalent Np too much, by up to 0.25 eV per atom, which bears on the energy above the hull.", "A label such as Cl1 counts that element's sites, in the structure's order.", "The formation energy is relative to bcc Na, hcp Tl, Np's fitted energy and Cl₂'s fitted energy.", "Our list of phases has no other structure of this formula, so none was compared.", "The moments on neptunium are the spins alone, without the orbital moment, which opposes the spin and is usually as large or larger. The real moments on neptunium, and their order, may be quite different, or they may vanish.", "Neptunium has no stable isotope, so this crystal is radioactive.", "The formation energy isn't corrected for spin–orbit coupling.", "In our tests on NpO₂ and PuO₂, the gap in r²SCAN+U was 0.9 to 1.4 eV too narrow (against the measured gaps in McCleskey et al., J. Appl. Phys. 113, 013515, 2013).", "With spin–orbit coupling a gap in r²SCAN+U is usually too narrow, so it needn't be nearer the real one than the gap without.", "r²SCAN+U can choose the wrong magnetic order, or give one to a crystal that really has none."], "caution": "Some of these results are doubtful; see the notes after them.", "values": {"formation_energy_eV_per_atom": -1.857, "energy_above_hull_meV_per_atom": 38, "band_gap_eV": 2.47, "gap_is_direct": false, "least_direct_gap_eV": 2.55, "density_g_per_cm3": 4.8, "volume_Å3_per_atom": 30.47, "magnetic_order": "ferromagnetic", "kind_of_order_is_decided_in_this_method": false, "net_moment_μB_per_formula_unit": 4.0, "band_gap_with_spin_orbit_eV": 1.9, "dimensions_of_bonding": 3, "is_polar": false, "nearest_neighbours_Å": {"Np–Cl": 2.74, "Na–Cl": 2.76, "Tl–Cl": 3.23}, "neighbours": {"Na": "6 Cl (4 at 2.76 and 2 at 2.78 Å) [NaCl₆ octahedron, angles 85 to 95°]", "Tl": "7 Cl (5 at 3.23 to 3.27 and 2 at 3.87 Å) [2 more Cl at 4.26 Å]", "Np": "6 Cl (2 at 2.74 and 4 at 2.75 Å) [NpCl₆ octahedron, angles 86 to 94°]", "Cl1": "1 Np at 2.74 Å, 1 Na at 2.78 Å and 3 Tl (1 at 3.27 and 2 at 3.87 Å)", "Cl2": "1 Np at 2.75 Å, 1 Na at 2.76 Å and 2 Tl at 3.23 and 3.25 Å"}, "lowest_mixture_of_other_formulas": [{"formula": "Tl2NpCl5", "space_group": "Pnma", "share_of_atoms": 0.8, "formation_energy_eV_per_atom": -1.848, "structure_is_from": "Alexandria"}, {"formula": "NaCl", "space_group": "Fm-3m", "share_of_atoms": 0.2, "formation_energy_eV_per_atom": -2.086, "structure_is_from": "the Materials Project"}], "energy_above_that_mixture_meV_per_atom": 38}, "structure": {"cell": {"a": 12.957, "b": 7.486, "c": 7.683, "beta": 125.15}, "sites": [["Na", "2a", 0, 0, 0], ["Tl", "4i", 0.2566, 0, 0.7821], ["Np", "2d", 0, 0.5, 0.5], ["Cl", "4i", 0.2507, 0, 0.3515], ["Cl", "8j", 0.0608, 0.2502, 0.808]], "relaxed_in": "r²SCAN+U (U = 1 eV on Np)", "before_relaxation": {"source": "a calculated one from the Alexandria database", "space_group": "C2/m", "cell": {"a": 13.15, "b": 7.615, "c": 7.692, "beta": 125.28}, "sites": [["Na", "2a", 0, 0, 0], ["Tl", "4i", 0.2537, 0, 0.7817], ["Np", "2d", 0, 0.5, 0.5], ["Cl", "4i", 0.2559, 0, 0.3565], ["Cl", "8j", 0.06, 0.2529, 0.8045]]}}, "notes_on_the_results": {"notes": ["Through its 6 Cl, Na shares edges with 6 Tl, and corners with 2 Tl and 6 Np. Through its 7 Cl, Tl shares edges with 3 Na, 4 Tl and 3 Np, and corners with 1 Na, 2 Tl and 1 Np. Through its 6 Cl, Np shares edges with 6 Tl, and corners with 6 Na and 2 Tl.", "The magnetic order is undecided, since the lowest states are too close to rank with confidence. The spins lie 7.5 Å or more apart and hardly couple, so they would be paramagnetic at all but the lowest temperatures.", "Occupations of the f shells' natural orbitals, out of 1 for each spin, with U = 1 eV on Np: Np, majority 1.00 × 4, 0.04 × 2, 0.01 and minority 0.04 × 2, 0.03, 0.01 × 3, 0.00. These 5f orbitals are found without spin–orbit coupling, which would mix them, so the real states are combinations of them.", "The electrons with a U may settle in several states, and this is the lowest that a search found in this cell.", "The band gap is indirect, from Γ to the zone-boundary point k = (1, 0, 0). Both edges of the gap belong to the majority spin. The least direct gap within one spin lies at the zone-boundary point k = (1, 0, 0). Here k is in the reciprocal axes of the conventional cell."]}, "run_times": {"relaxation_and_ground_state": ["The learned potential PET-OMat, first guess at the structure, which DFT may not use (10 atoms): 8 s on 4 vCPUs (AMD EPYC).", "r²SCAN+U single point, 12 runs (spin-polarised): from 10 s (10 atoms, 16 k-points, light settings) to 67 s (10 atoms, 3×3×3 k-mesh) on 4 vCPUs, summing to 6.5 min.", "r²SCAN+U single point (20 atoms, 24 k-points, spin-polarised, light settings): 17 s on 16 vCPUs (Intel Xeon).", "r²SCAN+U search for the lowest filling of the orbitals, 2 runs (10 atoms, 2×2×2 k-mesh, spin-polarised, light settings): 21 s to 3.6 min each on 4 vCPUs (Intel Xeon).", "r²SCAN+U relaxation, 4 runs (spin-polarised): from 55 s (10 atoms, 5×5×5 k-mesh, 2 steps) to 1.7 min (20 atoms, 64 k-points, 2 steps) on 16 vCPUs (Intel Xeon), summing to 5.0 min.", "r²SCAN+U single point with band energies, 2 runs (10 atoms, 128 k-points, spin-polarised): 19 s (bands at 10 k-points) and 27 s (bands at 77 k-points) on 16 vCPUs (AMD EPYC).", "r²SCAN+U single point with band energies (10 atoms, 24 k-points, bands at 15 k-points, spin-polarised): 35 s on 4 vCPUs (Intel Xeon).", "r²SCAN+U+SOC single point with band energies, 2 runs (10 atoms, 24 k-points): 84 s (bands at 15 k-points) and 3.8 min (with a search for the band edges over many further k-points) on 16 vCPUs (Intel Xeon).", "Together these used 3.7 vCPU-hours."]}}